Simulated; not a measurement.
{"formula": "C12H16Cl6N2O3", "space_group": "P2/c", "property": "orbital make-up of the electronic states", "method": {"name": "r²SCAN+rVV10, with Löwdin's projections of the states", "program": "our DFT code", "known_error": "In our tests on 61 crystals, our DFT code and VASP agreed within 0.05 eV on a centre and 1 point on a share nine times in ten, but another choice of orbitals often changes a share by 10 to 60% of itself, and typically moves a centre by 0.1 eV, or by 0.3 for an early metal's d and 0.7 for a metal's p."}, "notes": ["Our DFT code projects the states on free atoms' orbitals, made orthogonal by Löwdin's method, and our own script averages over energy, so counts and shares are approximate.", "A shell's centre is the mean energy of the middle 80% of its filled states, over all its element's atoms, and its marks are the means around their 10% and 90% points. Its count includes its share of the bonds, so a formally empty shell has one too.", "What a shell has below the lowest energy that is counted, as in the 2s bands of N, O and F, is left out, so its count can be short.", "Energies are from the valence-band top, and states are counted down to −12 eV. A shell may have gaps between its marks, so its centre is a mean and needn't be a level. Weight in a distant band can pull a mark far out, and the centre too.", "The shares of the highest filled and the lowest empty state are means over any states that are degenerate with them. Those within 0.3 eV can differ, since a flatter band nearby can outweigh that state.", "The rest of the states lies in shells that aren't named, such as most elements' outer s, or in no orbital, as between the atoms.", "The remaining notes are on the crystal's structure and ground state.", "In a crystal of molecules, the gap in r²SCAN+rVV10 was typically 35 to 45% narrower than by G₀W₀ in our tests."], "values": {"filled_shells": {"C 2p": {"electrons_per_atom": 2.6, "centre_eV": -4.85, "lower_mark_eV": -9.4, "upper_mark_eV": -0.7}, "H 1s": {"electrons_per_atom": 0.5, "centre_eV": -6.59, "lower_mark_eV": -8.8, "upper_mark_eV": -3.5}, "O 2p": {"electrons_per_atom": 5.0, "centre_eV": -3.87, "lower_mark_eV": -7.3, "upper_mark_eV": -1.4}, "N 2p": {"electrons_per_atom": 3.9, "centre_eV": -7.32, "lower_mark_eV": -9.0, "upper_mark_eV": -3.5}, "Cl 3p": {"electrons_per_atom": 5.2, "centre_eV": -2.1, "lower_mark_eV": -5.5, "upper_mark_eV": -0.6}}, "shares_within_0.3_eV_of_the_valence_band_top_percent": {"C 2p": 56, "Cl 3p": 40, "O 2p": 1, "N 2p": 1, "the rest": 1}, "shares_within_0.3_eV_of_the_conduction_band_bottom_percent": {"C 2p": 87, "Cl 3p": 2, "H 1s": 1, "the rest": 9}, "shares_of_the_highest_filled_state_percent": {"C 2p": 57, "Cl 3p": 39, "O 2p": 1, "N 2p": 1, "H 1s": 1, "the rest": 1}, "shares_of_the_lowest_empty_state_percent": {"C 2p": 85, "Cl 3p": 3, "H 1s": 1, "the rest": 11}}, "structure": {"cell": {"a": 14.857, "b": 5.173, "c": 12.913, "beta": 109.17}, "sites": [["C", "4g", 0.2539, 0.2292, 0.0959], ["C", "4g", 0.2887, 0.0845, 0.1908], ["C", "4g", 0.3149, 0.3901, 0.0636], ["C", "4g", 0.3847, 0.0978, 0.252], ["C", "4g", 0.4113, 0.3964, 0.1239], ["C", "4g", 0.4482, 0.2493, 0.2189], ["H", "4g", 0.0196, 0.4503, 0.201], ["H", "4g", 0.0899, 0.1052, 0.3128], ["H", "4g", 0.1172, 0.149, 0.7691], ["H", "4g", 0.1188, 0.3847, 0.0358], ["H", "4g", 0.1213, 0.066, 0.0602], ["H", "4g", 0.1441, 0.1648, 0.9477], ["H", "4g", 0.2413, 0.037, 0.7176], ["H", "4g", 0.4584, 0.4806, 0.5973], ["O", "2e", 0, 0.3354, 0.25], ["O", "4g", 0.1366, 0.0361, 0.8333], ["N", "4g", 0.1542, 0.2134, 0.0314], ["Cl", "4g", 0.0715, 0.289, 0.6046], ["Cl", "4g", 0.27, 0.4144, 0.45], ["Cl", "4g", 0.4239, 0.0786, 0.8723]], "relaxed_in": "r²SCAN+rVV10", "starting_structure": "a measured one from the Crystallography Open Database"}, "ground_state": {"method": "r²SCAN+rVV10", "program": "our DFT code", "energy_above_hull_meV_per_atom": 174, "magnetic_order": "none"}, "run_times": {"this_property": ["Our DFT code, r²SCAN+rVV10 single point with density of states (78 atoms, 45 k-points, 220-point k-mesh for the density of states): 4.2 min on 16 vCPUs (Intel Xeon)."]}}